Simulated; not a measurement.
{"formula": "SeO2", "space_group": "P4_2/mbc", "property": "infrared spectrum", "method": {"name": "r²SCAN+rVV10, from the harmonic vibrations at Γ and the Born charges, with the response to a field in r²SCAN", "program": "dft", "known_error": "In our tests of r²SCAN on 200 measured infrared and Raman lines of 41 crystals, half of the frequencies were within 1.6% and nine in ten within 7%, soft ones worst, but no intensity was compared with a measurement."}, "notes": ["By symmetry, the optical modes are 5A1g + 6B1g + 5B2g + 7Eg, seen in Raman spectra alone; 3A2u + 10Eu, seen in infrared spectra alone; and 3A1u + 6A2g + 4B1u + 3B2u, seen in neither.", "The lines are at their harmonic, transverse frequencies. Stability away from Γ wasn't calculated. Only some are described one by one, mostly the strongest. Intensities are areas, averaged over directions and for a mole of the formula as it's written. A relative one has the largest as 100, and is null where symmetry forbids the line. Brackets give the direction of the field that is absorbed. Only the main shares of the kinetic energy are given. A line with no motion named may still stretch bonds.", "The remaining notes are on the crystal's structure and ground state.", "The gap in r²SCAN+rVV10 is typically 20 to 30% too narrow, by our tests."], "caution": "Some of these results are doubtful; see the notes after them.", "structure": {"cell": {"a": 8.283, "c": 5.065}, "sites": [["Se", "8h", 0.1352, 0.207, 0], ["O", "8g", 0.3622, 0.8622, 0.25], ["O", "8h", 0.0586, 0.8278, 0]], "relaxed_in": "r²SCAN+rVV10", "starting_structure": "a calculated one from the Materials Project"}, "values": {"infrared_active_lines": 13, "strongest_line_cm-1": 504, "its_intensity_km_per_mol": 581, "total_intensity_km_per_mol": 2320, "highest_polar_longitudinal_frequency_cm-1": 945, "lines": [{"frequency_cm-1": 49, "symmetry": "Eg", "relative_intensity": null, "raman_active": true, "kinetic_energy": "Se 75%, O 25%"}, {"frequency_cm-1": 139, "symmetry": "A2u (∥ c)", "relative_intensity": 9, "raman_active": false, "kinetic_energy": "O 100%"}, {"frequency_cm-1": 270, "symmetry": "A2u (∥ c)", "relative_intensity": 76, "raman_active": false, "kinetic_energy": "O 75%, Se 25%"}, {"frequency_cm-1": 287, "symmetry": "Eu (⊥ c)", "relative_intensity": 28, "raman_active": false, "kinetic_energy": "O 55%, Se 45%"}, {"frequency_cm-1": 342, "symmetry": "Eu (⊥ c)", "relative_intensity": 2, "raman_active": false, "kinetic_energy": "O 90%"}, {"frequency_cm-1": 504, "symmetry": "A2u (∥ c)", "relative_intensity": 100, "raman_active": false, "kinetic_energy": "O 97%", "motion": "stretches Se–O"}, {"frequency_cm-1": 599, "symmetry": "Eu (⊥ c)", "relative_intensity": 28, "raman_active": false, "kinetic_energy": "O 76%, Se 24%", "motion": "stretches Se–O"}, {"frequency_cm-1": 704, "symmetry": "Eu (⊥ c)", "relative_intensity": 100, "raman_active": false, "kinetic_energy": "O 92%", "motion": "stretches Se–O"}, {"frequency_cm-1": 892, "symmetry": "Eu (⊥ c)", "relative_intensity": 52, "raman_active": false, "kinetic_energy": "O 86%", "motion": "stretches Se–O"}, {"frequency_cm-1": 937, "symmetry": "Eu (⊥ c)", "relative_intensity": 3, "raman_active": false, "kinetic_energy": "O 85%, Se 15%", "motion": "stretches Se–O"}], "all_absorbing_lines_cm-1": [95, 136, 139, 177, 268, 270, 287, 342, 504, 599, 704, 892, 937], "their_relative_intensities": [0, 0, 9, 1, 1, 76, 28, 2, 100, 28, 100, 52, 3]}, "ground_state": {"method": "r²SCAN+rVV10", "program": "dft", "energy_above_hull_meV_per_atom": 0, "magnetic_order": "none"}, "notes_on_the_results": {"notes": ["The second strongest line, at 704 cm⁻¹, is 100% as strong as the strongest, so a small error could make them change places.", "The Born charges, as means over directions and each element's atoms, are 3.62 for Se and −1.81 for O.", "The remaining notes are on the crystal's structure and ground state.", "The crystal's relaxation began in space group Pbam with 24 atoms in the primitive cell, and ended within 0.03 Å of the higher symmetry of space group P4_2/mbc."]}, "run_times": {"this_property": ["r²SCAN+rVV10 finite-difference Γ-point phonons with their ground state (24 atoms, 24 k-points): 5.6 min on 16 vCPUs (AMD EPYC).", "r²SCAN DFPT permittivity and Born charges with their ground state (24 atoms, 24 k-points, 96-point k-mesh for the field's response in a reduced basis): 4.7 min on 16 vCPUs (AMD EPYC).", "Together these used 2.8 vCPU-hours."]}}